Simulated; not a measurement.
{"formula": "Cs2ZnH4", "space_group": "Pnma", "property": "band gap", "method": {"name": "HSE06, without phonons or spin–orbit coupling, but for the values that name the coupling", "program": "dft"}, "notes": ["HSE06's band edges were sought on its k-mesh, at points where the ground state's bands lie at or near their edges, and where its own levels pointed to a narrower gap. So a place that symmetry doesn't fix is usually taken from those bands, and is only rough.", "Coordinates of k are in the reciprocal axes of the conventional cell."], "structure": {"cell": {"a": 8.596, "b": 6.292, "c": 11.057}, "sites": [["Cs", "4c", 0.0169, 0.25, 0.1841], ["Cs", "4c", 0.3408, 0.25, 0.9042], ["Zn", "4c", 0.2539, 0.25, 0.5846], ["H", "4c", 0.194, 0.25, 0.4423], ["H", "4c", 0.4452, 0.25, 0.5952], ["H", "8d", 0.184, 0.0356, 0.6512]], "relaxed_in": "r²SCAN", "starting_structure": "a calculated one from the Materials Project"}, "values": {"band_gap_eV": 4.96, "gap_type": "indirect", "valence_top_at": "Γ", "conduction_bottom_at": "near k = (0.22, 0, 0)", "least_direct_gap_eV": 5.01, "least_direct_gap_at": "near k = (0.17, 0, 0)", "band_gap_with_spin_orbit_eV": 4.95}, "ground_state": {"method": "r²SCAN", "program": "dft", "energy_above_hull_meV_per_atom": 0, "band_gap_eV": 4.35, "magnetic_order": "none"}, "notes_on_the_results": {"notes": ["At their nearest, the two edges' k-points lie 0.16 Å⁻¹ apart.", "The gap with spin–orbit coupling is HSE06's, less the 0.01 eV that the coupling takes from the gap in r²SCAN on this structure."], "on_the_method": {"known_error": "In our tests on crystals other than halides to which it gave 4 to 6 eV, HSE06 missed 14 measured band gaps by 0.4 eV on average, nearly always too narrow, and 28 edges of absorption by as much, either way."}}, "run_times": {"this_property": ["HSE06 single point with band energies (28 atoms, 12 k-points, bands at 11 k-points): 40 s on 16 vCPUs (AMD EPYC).", "r²SCAN+SOC single point with band energies (28 atoms, 16 k-points, with a search for the band edges over many further k-points): 20 s on 16 vCPUs (AMD EPYC).", "Together these used 16 vCPU-minutes.", "Of these, the runs added for a study of the band edges with spin–orbit coupling (methods run: r²SCAN+SOC) used 5.3 vCPU-minutes.", "A calculation may also rest on runs that weren't added for it."]}}